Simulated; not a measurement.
{"formula": "Na2RuNbO6", "space_group": "P2_1/c", "property": "orbital make-up of the electronic states", "method": {"name": "r²SCAN, with Löwdin's projections of the states", "program": "our DFT code", "known_error": "In our tests on 61 crystals, our DFT code and VASP agreed within 0.05 eV on a centre and 1 point on a share nine times in ten, but another choice of orbitals often changes a share by 10 to 60% of itself, and typically moves a centre by 0.1 eV, or by 0.3 for an early metal's d and 0.7 for a metal's p."}, "notes": ["Our DFT code projects the states on free atoms' orbitals, made orthogonal by Löwdin's method, and our own script averages over energy, so counts and shares are approximate.", "A shell's centre is the mean energy of the middle 80% of its filled states, over all its element's atoms, and its marks are the means around their 10% and 90% points. Its count includes its share of the bonds, so a formally empty shell has one too.", "What a shell has below the lowest energy that is counted, as in the 2s bands of N, O and F, is left out, so its count can be short.", "Energies are from the Fermi level, and states are counted down to −12 eV. A shell may have gaps between its marks, so its centre is a mean and needn't be a level. Weight in a distant band can pull a mark far out, and the centre too.", "Densities of states are of both spins, and are converged to about 5%, except beside narrow peaks and in dips. Those at the Fermi level are averaged over about 0.1 eV, so beside a steep edge they take in its tail.", "The rest of the states lies in shells that aren't named, such as most elements' outer s, or in no orbital, as between the atoms. Most metals' empty p shells aren't projected on, so their neighbours' counts and shares take in part of that weight.", "The remaining notes are on the crystal's structure and ground state.", "Without a U, r²SCAN can turn an insulating oxide or halide with moments into a metal.", "r²SCAN can give a metal moments that are too large, or that the real one lacks, and can choose the wrong order."], "caution": "The crystal's structure or ground state is in some doubt; see the notes after the results.", "structure": {"cell": {"a": 5.393, "b": 5.438, "c": 9.384, "beta": 125.05}, "sites": [["Na", "4e", 0.2464, 0.0275, 0.7498], ["Ru", "2a", 0, 0, 0], ["Nb", "2d", 0.5, 0, 0.5], ["O", "4e", 0.1742, 0.2122, 0.4685], ["O", "4e", 0.2566, 0.7072, 0.4682], ["O", "4e", 0.3093, 0.0121, 0.2472]], "relaxed_in": "r²SCAN", "starting_structure": "a calculated one from the Open Quantum Materials Database"}, "values": {"filled_shells": {"Ru 4d": {"electrons_per_atom": 5.5, "centre_eV": -4.56, "lower_mark_eV": -6.7, "upper_mark_eV": -0.6}, "Nb 4d": {"electrons_per_atom": 2.6, "centre_eV": -4.51, "lower_mark_eV": -6.7, "upper_mark_eV": -2.3}, "O 2p": {"electrons_per_atom": 4.9, "centre_eV": -3.23, "lower_mark_eV": -6.0, "upper_mark_eV": -1.2}}, "states_at_the_fermi_level_per_eV_per_atom": 0.027, "mean_states_per_eV_per_atom_in_ranges_from_the_fermi_level": {"−1.5 to 0 eV": 0.4, "−0.3 to 0 eV": 0.094, "0 to 0.3 eV": 0.016, "0 to 1.5 eV": 0.18}, "shares_at_the_fermi_level_percent": {"O 2p": 55, "Ru 4d": 39, "Nb 4d": 4, "the rest": 3}, "states_at_the_fermi_level_per_eV_per_atom_of_its_element": {"Ru 4d": 0.11, "Nb 4d": 0.01, "O 2p": 0.025}}, "ground_state": {"method": "r²SCAN", "program": "our DFT code", "energy_above_hull_meV_per_atom": 10, "magnetic_order": "antiferromagnetic"}, "notes_on_the_results": {"notes": ["Within 1.5 eV of the Fermi level the density of states, per eV and atom and averaged over about 0.1 eV, is highest (0.99) at +1.15 eV. It stays above half of that from +1.02 to +1.28 eV. Within 1.5 eV of the Fermi level it is lowest (0.017) at +0.10 eV.", "The remaining notes are on the crystal's structure and ground state.", "The ground state leaves out spin–orbit coupling, which is strong on Ru, and can change or remove the moments, and with them the order and any gap."]}, "run_times": {"this_property": ["Our DFT code, r²SCAN single point with density of states (20 atoms, 245 k-points, 1,296-point k-mesh for the density of states, spin-polarised): 5.2 min on 16 vCPUs (Intel Xeon)."]}}